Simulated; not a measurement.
{"formula": "Sr3Sn2", "space_group": "P4_32_12", "property": "band gap under pressure", "method": {"name": "r²SCAN, from cells of slightly less and more volume with the shape and atoms relaxed, at 0 K", "program": "dft", "known_error": "In our tests of r²SCAN on nine mostly stiff crystals without moments, the gap's dE/d ln V was on average 1.0 eV from the measured one and its dE/dP 7 meV per GPa, though a soft crystal's error per GPa can be many times that."}, "notes": ["The slopes leave out spin–orbit coupling, which can change them."], "structure": {"cell": {"a": 6.43, "c": 17.091}, "sites": [["Sr", "4a", 0.1727, 0.1727, 0], ["Sr", "8b", 0.0903, 0.3449, 0.3879], ["Sn", "8b", 0.0915, 0.179, 0.7995]], "relaxed_in": "r²SCAN", "starting_structure": "a guess, made by putting other elements into another crystal's structure, and relaxing or resizing it with learned potentials"}, "values": {"gap_slope_with_pressure_meV_per_GPa": 33.4, "gap_slope_with_log_volume_eV": -1.07, "least_direct_gap_slope_with_log_volume_eV": -1.82, "hydrostatic_bulk_modulus_GPa": 32.0}, "ground_state": {"method": "r²SCAN", "program": "dft", "energy_above_hull_meV_per_atom": 28, "band_gap_eV": 0.51, "band_gap_with_spin_orbit_eV": 0.46, "magnetic_order": "none"}, "notes_on_the_results": {"notes": ["With 2% less and more volume (steps of 0.02 in ln V), and the shape and atoms relaxed, the pressure changes by +0.67 and −0.61 GPa, which is a bulk modulus of 32.0 GPa. Each 1% of volume changes a by 0.36% and c by 0.28%.", "The r²SCAN gap changes by +21 meV when squeezed and by −22 meV when stretched, so dE/d ln V is −1.07 eV and dE/dP is 33.4 meV per GPa.", "The least direct gap changes by +36 meV when squeezed and by −37 meV when stretched, so its dE/d ln V is −1.82 eV and its dE/dP is 57.0 meV per GPa.", "The remaining notes are on the crystal's structure and ground state.", "At its size, the gap in r²SCAN is typically 20 to 40% too narrow, by our tests, and can be under half the real one."]}, "run_times": {"this_property": ["r²SCAN relaxation in a fixed cell, 5 runs (20 atoms, 64 k-points): from 20 s (1 step) to 55 s (3 steps) on 16 vCPUs (Intel Xeon), summing to 3.3 min.", "r²SCAN single point with band energies, 3 runs (20 atoms, 32 k-points, bands at 22 k-points): 18 to 31 s each on 16 vCPUs (Intel Xeon), summing to 77 s.", "Together these used 73 vCPU-minutes."]}}